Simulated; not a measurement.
{"formula": "Ca6ZnAl", "space_group": "I4/mmm", "property": "electric field gradients and quadrupole couplings", "method": {"name": "r²SCAN", "program": "dft", "known_error": "In our tests on 74 crystals, 83 quadrupole couplings of various elements lay typically 10% from the measured ones, and within 25% four times in five, though small ones can be far off."}, "notes": ["The gradients are for atoms at rest. Vzz is the tensor's principal value of largest size. A coupling is the size of eQVzz/h, for the isotope's tabulated quadrupole moment Q (Stone, IAEA, INDC(NDS)-0833, 2021). A site's number counts its element's sites in the structure's order."], "caution": "Some of these results are doubtful; see the notes after them.", "structure": {"cell": {"a": 5.343, "c": 18.981}, "sites": [["Ca", "4e", 0, 0, 0.2513], ["Ca", "8g", 0, 0.5, 0.0938], ["Zn", "2a", 0, 0, 0], ["Al", "2b", 0, 0, 0.5]], "relaxed_in": "r²SCAN", "starting_structure": "a calculated one from the Alexandria database"}, "values": {"sites": {"Ca1": {"Vzz_1e21_V_per_m2": -0.08, "asymmetry": 0.0, "isotope": "43Ca", "quadrupole_coupling_size_MHz": 0.08, "highest_NQR_line_MHz": 0.017}, "Ca2": {"Vzz_1e21_V_per_m2": -0.59, "asymmetry": 0.5, "isotope": "43Ca", "quadrupole_coupling_size_MHz": 0.581, "highest_NQR_line_MHz": 0.121}, "Zn": {"Vzz_1e21_V_per_m2": -1.02, "asymmetry": 0.0, "isotope": "67Zn", "quadrupole_coupling_size_MHz": 3.0, "highest_NQR_line_MHz": 0.9}, "Al": {"Vzz_1e21_V_per_m2": 0.32, "asymmetry": 0.0, "Vzz_axis": "along c", "isotope": "27Al", "quadrupole_coupling_size_MHz": 1.14, "highest_NQR_line_MHz": 0.343}}}, "ground_state": {"method": "r²SCAN", "program": "dft", "energy_above_hull_meV_per_atom": 31, "magnetic_order": "none"}, "notes_on_the_results": {"notes": ["At Al, a coarser mesh of k-points changes the gradient by 7%.", "By Löwdin's projections, Al's p orbital along the axis of Vzz holds 0.99 electrons, and the two across it 0.98 each on average. These counts move charge from anions to cations, so they compare only between sites with like neighbours, and to about 0.03 electron. In our tests an imbalance of under 0.2 electron followed the gradient poorly.", "At Ca1, Ca2 and Zn, a coarser mesh of k-points may change the gradient by up to a quarter, or by 0.04 × 10²¹ V/m² where it is small."]}, "run_times": {"this_property": ["r²SCAN single point with electric field gradients (8 atoms, 1,728 k-points): 13 s on 16 vCPUs (AMD EPYC).", "r²SCAN single point with electric field gradients (8 atoms, 800 k-points): 20 s on 4 vCPUs (AMD EPYC).", "r²SCAN single point (8 atoms, 392 k-points): 17 s on 4 vCPUs (AMD EPYC).", "Together these used 5.9 vCPU-minutes."]}}